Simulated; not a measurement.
{"material": "amorphous Si₇₁Al₁₅B₁₄ oxide", "family": "silicate glasses and oxynitrides", "design": {"base": "Si", "second": "B", "second_percent": 14, "third": "Al", "third_percent": 15, "fourth": null, "fourth_percent": 0, "nitrogen": 0}, "nominal_atomic_percent": {"Al": 5.25, "B": 4.9, "O": 64.97, "Si": 24.87}, "method": "One cell of this glass, which learned potentials quenched from the melt and DFT then relaxed. One cell's values scatter about the glass's. Springs kept the hot anions from pairing. So fast a quench leaves more disorder than a real glass has, and the composition may really crystallise or unmix. VASP then calculated the cells in r²SCAN+rVV10 at one k-point, without spin. A cell counts as relaxed if no force is over 0.15 eV/Å. A learned potential proposes how the ions follow a strain or a field, and directions in which it slides are pinned. That can leave one cell's modulus a fifth too high. The moduli are Voigt's averages, an upper bound. Neighbours are counted within 1.32 times the cation's usual distance to its three nearest anions, and their means are over the cations. The mean bond length averages each kind of bond's median. The formation energy is from the elements' crystals and molecules, whose runs had their own cutoff and k-meshes, with no correction. The electrons' responses are plain r²SCAN's. The spectrum is of independent electrons on a finer mesh, with the empty bands raised by HSE06's shift. Tauc's line is fitted where α is 30,000 to 200,000 per cm, and no gap is given where it ends well below the cells' lowest transitions. The index is at 633 nm, from ε∞ in a finite field, with that spectrum's dispersion.", "check_against_measurements": {"summary": "Against measurements on dense films and bulk glasses of oxides and oxynitrides, this method's mean error, and its root-mean-square error in a change, were: density 1% low and 5% (45 cases); Young's modulus 18% low and 21% (29 cases); index 1% high and 3% (34 cases); dielectric constant κ 3% low and 37% (76 cases); Tauc gap 13% low and 23% (31 cases, and 1 with no value). Over amorphous materials of all sorts, they were 1% high and 2% for 50 bond lengths, and 1% high and 13% for 53 coordination numbers. No formation energy or thermal conductivity was compared.", "properties": {"density": {"bar": "met", "least_change_taken_as_resolved": "12%"}, "Young's modulus": {"bar": "missed, with an error in a change of 21% (23% among films), against a bar of 11% and 64% for predicting no change", "least_change_taken_as_resolved": "26%"}, "refractive index": {"bar": "missed, with an error in a change of 4.1% among films, against a bar of 3.5% and 19% for predicting no change", "least_change_taken_as_resolved": "7%"}, "dielectric constant κ": {"bar": "missed, with an error in a change of 37% (45% among films), against a bar of 15% and 90% for predicting no change", "least_change_taken_as_resolved": "45%"}, "Tauc gap": {"bar": "missed, with an error in a change of 23%, against a bar of 9% and 39% for predicting no change", "least_change_taken_as_resolved": "26%"}, "mean bond length": {"bar": "missed, with an error in a change of 2.7% among films, against a bar of 2% and 22% for predicting no change", "least_change_taken_as_resolved": "4%"}, "mean coordination number": {"bar": "missed, with an error in a change of 13% (15% among films), against a bar of 10% and 69% for predicting no change", "least_change_taken_as_resolved": "17%"}}}, "atoms_in_the_cell": {"Al": 5, "B": 5, "O": 65, "Si": 25}, "density_g_per_cm3": 2.141, "youngs_modulus_gpa": 66.414, "mean_coordination": 3.857, "mean_bond_length_angstrom": 1.609, "formation_energy_ev_per_atom": -2.908, "static_dielectric_constant": 3.851, "refractive_index": 1.46, "tauc_gap_ev": 6.99, "bulk_modulus_gpa": 38.823, "shear_modulus_gpa": 27.333, "electronic_dielectric_constant": 2.109, "hse06_gap_between_levels_at_gamma_ev": 6.164, "failures": [], "structure_from_the_learned_potential": {"cubic_cell_side_angstrom": 11.457, "positions_angstrom": {"Al": [[10.13, 8.909, 8.834], [0.066, 9.876, 4.17], [3.683, 4.456, 4.202], [10.896, 11.086, 10.903], [6.186, 6.678, 7.955]], "B": [[8.128, 11.452, 8.097], [5.918, 0.787, 7.656], [0.909, 10.634, 8.665], [10.446, 5.823, 3.143], [1.045, 7.325, 2.95]], "O": [[9.916, 7.9, 7.444], [9.5, 6.653, 3.693], [2.381, 7.35, 2.929], [3.325, 9.558, 7.314], [10.644, 11.226, 3.651], [5.896, 8.152, 1.36], [8.51, 8.193, 9.687], [2.007, 5.636, 7.323], [1.06, 1.353, 5.405], [10.895, 7.205, 0.813], [4.255, 9.787, 9.894], [0.89, 5.766, 10.688], [6.211, 10.475, 2.706], [0.518, 0.953, 10.963], [0.31, 3.759, 6.17], [2.911, 7.825, 5.365], [7.692, 6.38, 1.864], [6.393, 8.382, 8.066], [1.246, 11.408, 7.583], [1.182, 3.302, 10.081], [5.456, 0.981, 4.303], [4.016, 3.775, 2.651], [9.752, 1.977, 2.45], [9.623, 5.921, 10.384], [5.174, 5.589, 1.062], [11.046, 10.518, 9.114], [8.635, 10.13, 8.295], [4.484, 6.046, 4.135], [3.164, 5.009, 9.502], [5.14, 3.062, 0.344], [8.057, 0.525, 3.877], [2.839, 4.418, 0.47], [11.205, 7.967, 9.808], [4.114, 3.152, 5.256], [10.719, 8.774, 5.153], [0.431, 3.026, 3.571], [7.381, 2.016, 10.904], [6.554, 1.488, 1.936], [6.939, 6.562, 10.876], [8.561, 1.108, 8.696], [0.047, 3.215, 0.925], [9.201, 8.674, 2.087], [9.247, 0.121, 11.006], [10.027, 1.933, 5.052], [6.743, 10.204, 10.02], [10.065, 4.619, 2.666], [5.611, 1.776, 6.819], [4.681, 6.024, 7.6], [3.466, 0.635, 5.997], [5.259, 0.439, 11.362], [5.182, 0.539, 8.775], [0.377, 8.636, 2.777], [11.445, 6.293, 5.86], [2.126, 5.009, 4.772], [4.564, 8.65, 3.582], [9.98, 2.589, 10.336], [1.671, 10.247, 5.269], [1.806, 9.933, 9.388], [0.311, 6.211, 3.067], [7.196, 8.203, 3.665], [3.072, 7.563, 8.962], [11.135, 9.873, 0.61], [7.61, 5.922, 8.521], [6.993, 11.412, 7.358], [0.974, 8.436, 7.037]], "Si": [[6.09, 1.767, 0.417], [3.218, 6.061, 8.292], [4.647, 1.701, 5.515], [11.052, 7.777, 6.35], [8.39, 7.466, 2.856], [1.162, 5.163, 6.012], [10.818, 3.206, 2.365], [8.222, 6.518, 9.884], [8.789, 1.478, 10.299], [2.014, 4.606, 10.566], [6.373, 6.636, 0.946], [4.294, 4.199, 1.16], [9.596, 1.002, 3.756], [7.41, 9.208, 8.969], [10.697, 8.656, 1.476], [0.061, 2.486, 10.923], [11.054, 6.695, 10.727], [3.646, 7.373, 3.978], [2.27, 8.956, 6.247], [5.961, 8.898, 2.824], [0.07, 2.584, 5.092], [5.318, 10.991, 10.044], [1.924, 0.276, 6.143], [3.145, 9.168, 8.912], [6.565, 0.515, 3.225]]}}, "structure_relaxed_by_dft": {"cubic_cell_side_angstrom": 11.442, "positions_angstrom": {"Al": [[10.113, 8.899, 8.819], [0.084, 9.866, 4.158], [3.681, 4.454, 4.201], [10.875, 11.07, 10.887], [6.189, 6.655, 7.925]], "B": [[8.122, 11.427, 8.081], [5.904, 0.775, 7.646], [0.914, 10.62, 8.66], [10.426, 5.822, 3.151], [1.049, 7.314, 2.942]], "O": [[9.89, 7.89, 7.43], [9.475, 6.649, 3.703], [2.387, 7.339, 2.898], [3.329, 9.524, 7.311], [10.634, 11.205, 3.636], [5.876, 8.15, 1.359], [8.502, 8.18, 9.682], [1.997, 5.627, 7.317], [1.067, 1.352, 5.399], [10.904, 7.194, 0.818], [4.259, 9.75, 9.899], [0.897, 5.756, 10.662], [6.189, 10.476, 2.693], [0.51, 0.954, 10.959], [0.306, 3.753, 6.162], [2.873, 7.806, 5.343], [7.67, 6.374, 1.867], [6.384, 8.36, 8.059], [1.252, 11.395, 7.578], [1.178, 3.295, 10.051], [5.453, 0.999, 4.296], [4.012, 3.77, 2.654], [9.742, 1.973, 2.436], [9.611, 5.912, 10.386], [5.151, 5.591, 1.058], [11.031, 10.504, 9.103], [8.634, 10.107, 8.283], [4.482, 6.042, 4.128], [3.17, 4.982, 9.483], [5.131, 3.067, 0.339], [8.045, 0.523, 3.866], [2.826, 4.401, 0.471], [11.185, 7.959, 9.792], [4.102, 3.158, 5.265], [10.725, 8.767, 5.142], [0.431, 3.015, 3.561], [7.36, 2.013, 10.87], [6.553, 1.503, 1.929], [6.923, 6.567, 10.862], [8.56, 1.101, 8.677], [0.05, 3.226, 0.916], [9.19, 8.658, 2.072], [9.23, 0.127, 10.998], [10.013, 1.924, 5.04], [6.743, 10.196, 10.009], [10.048, 4.617, 2.665], [5.612, 1.778, 6.814], [4.674, 6.024, 7.578], [3.473, 0.628, 5.995], [5.247, 0.441, 11.352], [5.162, 0.516, 8.759], [0.385, 8.63, 2.773], [11.428, 6.286, 5.851], [2.123, 5.007, 4.759], [4.555, 8.648, 3.591], [9.964, 2.592, 10.317], [1.67, 10.233, 5.268], [1.813, 9.921, 9.383], [0.309, 6.209, 3.081], [7.186, 8.213, 3.658], [3.056, 7.537, 8.965], [11.129, 9.862, 0.606], [7.608, 5.908, 8.509], [6.979, 11.381, 7.356], [0.967, 8.425, 7.047]], "Si": [[6.079, 1.772, 0.411], [3.215, 6.044, 8.28], [4.643, 1.707, 5.515], [11.035, 7.768, 6.345], [8.375, 7.461, 2.855], [1.158, 5.158, 6.002], [10.803, 3.209, 2.356], [8.21, 6.506, 9.877], [8.774, 1.479, 10.276], [2.016, 4.593, 10.545], [6.354, 6.634, 0.945], [4.282, 4.196, 1.161], [9.583, 0.995, 3.74], [7.402, 9.192, 8.957], [10.692, 8.647, 1.475], [0.059, 2.487, 10.903], [11.046, 6.685, 10.714], [3.636, 7.366, 3.967], [2.261, 8.937, 6.247], [5.946, 8.9, 2.822], [0.072, 2.575, 5.085], [5.307, 10.968, 10.04], [1.93, 0.275, 6.14], [3.146, 9.141, 8.913], [6.553, 0.526, 3.214]]}}, "run_times": ["melt and quench on the learned potential PET-MAD-S 1.6 (with VASP's single points, to correct its pressure), 6 runs (97 to 100 atoms): 7,512 to 8,473 s each on 4 vCPUs (AMD EPYC).", "r²SCAN+rVV10 relaxation in VASP, 6 runs (97 to 100 atoms): 261 to 534 s each on 16 vCPUs (AMD EPYC, Intel Xeon).", "r²SCAN response to a field in VASP, 4 runs (100 atoms): 771 to 2,085 s each on 16 vCPUs (AMD EPYC, Intel Xeon).", "r²SCAN+rVV10 force constants in VASP, 4 runs (100 atoms): 481 to 674 s each on 16 vCPUs (AMD EPYC, Intel Xeon).", "r²SCAN+rVV10 elastic constants in VASP, 6 runs (97 to 100 atoms): 608 to 1,495 s each on 16 vCPUs (AMD EPYC, Intel Xeon).", "HSE06 levels in VASP, 4 runs (100 atoms): 131 to 244 s each on 16 vCPUs (AMD EPYC, Intel Xeon).", "r²SCAN optical spectrum in VASP, 4 runs (100 atoms): 560 to 792 s each on 16 vCPUs (AMD EPYC).", "r²SCAN response to a field in VASP (again, by damped steps, as the Born charges had missed their sum rule), 3 runs (100 atoms): 1,001 to 2,677 s each on 16 vCPUs (AMD EPYC, Intel Xeon)."]}